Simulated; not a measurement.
{"formula": "SrMgRhGe2", "space_group": "I-4m2", "property": "Bader charges", "method": {"name": "r²SCAN, with Bader's analysis of the density", "program": "our DFT code", "known_error": "In our tests on over 100 crystals, our DFT code's and VASP's mean charges of an element differed by 0.01 e in the median, and by about 0.3 e at most, in perchlorates, where our DFT code's match a calculation with all the electrons."}, "notes": ["A Bader charge is not an oxidation state: in a salt it's usually smaller, and in an alloy it also counts how the atoms share the space.", "Our own script averages the atoms' charges, and gives any maximum of the density on a bond between two like atoms of a non-metal or metalloid to those atoms.", "Electrons between the atoms, as in an electride, count as an atom's unless the density has a maximum there."], "values": {"mean_charges_e": {"Sr": 1.37, "Mg": 1.57, "Rh": -0.94, "Ge": -1.0}, "mean_basin_volumes_Å3": {"Sr": 18.5, "Mg": 6.0, "Rh": 24.8, "Ge": 26.2}}, "structure": {"cell": {"a": 4.256, "c": 11.215}, "sites": [["Sr", "2a", 0, 0, 0], ["Mg", "2c", 0, 0.5, 0.25], ["Rh", "2d", 0, 0.5, 0.75], ["Ge", "4e", 0, 0, 0.3824]], "relaxed_in": "r²SCAN", "starting_structure": "a calculated one from the Open Quantum Materials Database"}, "ground_state": {"method": "r²SCAN", "program": "our DFT code", "energy_above_hull_meV_per_atom": 115, "magnetic_order": "none"}, "run_times": {"this_property": ["Our DFT code, r²SCAN single point with Bader charges (5 atoms, 864 k-points): 24 s on 4 vCPUs (Intel Xeon)."]}}